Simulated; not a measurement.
{"formula": "InAl3N4", "space_group": "Cm", "property": "surface energy and band edges", "of": {"face": "(0 0 1)", "terminations": ["N, with Al at 1.01 Å beneath it as cut", "N, with Al at 0.55 Å and In at 1.01 Å beneath it as cut"]}, "method": {"name": "r²SCAN on a slab", "program": "dft"}, "notes": ["The cut breaks 10.6 Al–N (1.91 to 1.92 Å) and 5.3 In–N (2.11 Å) bonds per nm², for the two new faces together.", "The slab's two sides differ, so its energy and stress are their means, and any pair of numbers is in the order of the terminations.", "The slab is bare and stoichiometric. A learned potential (PET-OMat) chose its cut.", "The remaining notes are on the crystal's structure and ground state.", "The gap in r²SCAN is typically 20 to 30% too narrow, by our tests."], "caution": "Some of these results are doubtful; see the notes after them.", "values": {"mean_surface_energy_J_per_m2": null, "ionisation_energy_eV": null, "electron_affinity_eV": null}, "structure": {"cell": {"a": 11.774, "b": 3.202, "c": 5.575, "beta": 117.84}, "sites": [["In", "2a", 0, 0, 0], ["Al", "2a", 0.2443, 0, 0.5813], ["Al", "2a", 0.4968, 0, 0.5036], ["Al", "2a", 0.7546, 0, 0.0932], ["N", "2a", 0.2037, 0, 0.2049], ["N", "2a", 0.4232, 0, 0.734], ["N", "2a", 0.6861, 0, 0.6944], ["N", "2a", 0.9375, 0, 0.2983]], "relaxed_in": "r²SCAN", "starting_structure": "an ordered model of a disordered alloy, made by putting other elements into a structure from the Materials Project or the Crystallography Open Database and relaxing it with the learned potential PET-OMat", "slab": {"atoms": 40, "thickness_A": 24.6, "surface_cell": {"a": 3.2, "b": 6.1, "gamma": 74.8}}}, "ground_state": {"method": "r²SCAN", "program": "dft", "energy_above_hull_meV_per_atom": 85, "magnetic_order": "none"}, "notes_on_the_results": {"notes": ["As cut, the slab has an electric field inside, from a polar cut or from charge that passes between its sides, and it wasn't relaxed. Another termination of this face needn't have one. Such a field tilts a slab's levels, and makes its energy depend on its thickness. So its figures are unreliable, and none is given as a value."], "on_the_method": {"known_error": "None applies, since it gives no value."}}, "run_times": {"this_property": ["The learned potential PET-OMat, first guess at the structure, which DFT may not use (8 atoms): 11 s on 4 vCPUs (AMD EPYC).", "The learned potential PET-OMat, screening and relaxations of candidate slabs, 4 runs (at most 128 atoms): from 52 s (1 face) to 4.5 min (14 faces) on 16 vCPUs, summing to 7.6 min.", "r²SCAN relaxation in a fixed cell, 7 runs (cell with vacuum): from 9 s (24 atoms, 15 k-points, 5 steps) to 72 s (40 atoms, 72 k-points, 5 steps) on 16 vCPUs (AMD EPYC), summing to 3.4 min.", "r²SCAN single point, 17 runs: from 13 s (24 atoms, 28 k-points, cell with vacuum) to 1.7 min (40 atoms, 153 k-points, cell with vacuum) on 16 vCPUs (AMD EPYC), summing to 10 min.", "r²SCAN single point, 6 runs: from 8 s (8 atoms, 126 k-points) to 17 s (32 atoms, 10 k-points, cell with vacuum) on 4 vCPUs (AMD EPYC), summing to 67 s.", "r²SCAN single point with band energies, 2 runs (cell with vacuum): 28 s (48 atoms, 27 k-points, bands at 23 k-points) and 73 s (88 atoms, 8 k-points, bands at 22 k-points) on 16 vCPUs (AMD EPYC).", "r²SCAN single point with band energies, 2 runs (8 atoms, bands at 1 k-point): 6 s (80 k-points) and 7 s (108 k-points) on 4 vCPUs (AMD EPYC).", "HSE06 single point with band energies (8 atoms, 108 k-points, bands at 1 k-point): 12 s on 16 vCPUs (Intel Xeon).", "HSE06 single point, 3 runs (cell with vacuum): from 2.8 min (32 atoms, 10 k-points) to 11 min (56 atoms, 6 k-points) on 16 vCPUs (AMD EPYC), summing to 19 min.", "Together these used 11 vCPU-hours.", "These runs were for 5 cuts of its faces together."]}}